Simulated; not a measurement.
{"formula": "Pb2Ti3O8", "space_group": "C2/m", "property": "point defect", "of": {"defect": "Pb vacancy"}, "method": {"name": "r²SCAN+rVV10 supercell at one k-point, searched from several starting structures in PBEsol, corrected for its size, and set against HSE06's band edges", "program": "VASP 6.6.1, with our DFT code for the band edges and the permittivity, and pydefect 0.10.1 for the correction", "known_error": "This sort of defect wasn't checked systematically, but donors' levels deeper than 0.1 eV were 0.4 eV from measured ones on average, and anion vacancies' 0.6 eV; formation energies were 0.5 eV off for Schottky and Frenkel pairs, nearly all in halides, and a like calculation of neutral oxygen vacancies was 0.8 eV off."}, "notes": ["Charges from +4 to −2 were calculated, in a supercell of 65 atoms whose images lie 9.7 Å apart. There, at one mean-value k-point, away from Γ, VASP relaxed 32 defect structures with PBEsol, and then, with r²SCAN+rVV10, the best at each charge that the defect held. A relaxation stops, often at its first step in the second functional, once it is predicted to gain under 4 meV more in the first or 8 meV in the second, and that gain is counted. One that runs out of steps may have up to 50 meV left. The size correction (after Kumagai and Oba) uses a static permittivity of 27 to 83 by axis.", "In such a compound of Pb and Ti, HSE06's gap may be too wide as well as too narrow, and the levels' depths err with it. The edges' error also passes into the formation energies of charged states, and of those with a shallow or localised carrier.", "The remaining notes are on the crystal's structure and ground state.", "The gap in r²SCAN+rVV10 is typically 20 to 30% too narrow, by our tests."], "caution": "Some of these results are doubtful; see the notes after them.", "values": {"host_band_gap_eV": 2.81, "stable_charges": [2, -2], "further_charges_may_be_stable": true, "transition_levels": [{"charges": "+2/-2", "above_valence_band_eV": 0.24, "below_conduction_band_eV": 2.58}], "formation_energy_with_fermi_level_at_valence_band_top_eV": {"+2": 2.38, "0": 2.96, "-2": 3.33}, "formation_energy_with_fermi_level_in_mid_gap_eV": 0.52, "growth_for_these_energies": {"favours_the_defect": "most", "chemical_potentials_from_elements_at_0_K_eV": {"Pb": -1.75}, "in_equilibrium_with": ["the phases into which the crystal would decompose, in its place", "O₂ gas at 1000 K and 1 bar", "solid PbTiO₃ from the Materials Project", "solid PbTi₃O₇ from the Materials Project"]}, "opposite_growth": {"chemical_potentials_from_elements_at_0_K_eV": {"Pb": 0.0}, "in_equilibrium_with": ["the phases into which the crystal would decompose, in its place", "elemental Pb"], "adds_to_formation_energy_eV": 1.75}}, "structure": {"cell": {"a": 12.214, "b": 5.999, "c": 5.133, "beta": 109.71}, "sites": [["Pb", "4i", 0.2933, 0, 0.8368], ["Ti", "2a", 0, 0, 0], ["Ti", "4h", 0, 0.2591, 0.5], ["O", "4i", 0.0874, 0, 0.3974], ["O", "4i", 0.4022, 0, 0.5365], ["O", "8j", 0.0905, 0.2273, 0.8908]], "relaxed_in": "r²SCAN+rVV10", "starting_structure": "a calculated one, made by putting other elements into a structure from the Materials Project or the Crystallography Open Database and relaxing it with the learned potential PET-OMat"}, "ground_state": {"method": "r²SCAN+rVV10", "program": "our DFT code", "energy_above_hull_meV_per_atom": 39, "magnetic_order": "none"}, "notes_on_the_results": {"notes": ["Aligned by the mean electrostatic potential, HSE06's valence-band top lies 0.37 eV below r²SCAN+rVV10's, and its conduction-band bottom 0.57 eV above r²SCAN+rVV10's, whose gap is 1.87 eV with the supercell's settings. These values leave out spin–orbit coupling, which narrows the ground state's gap by 0.06 eV. Unless it is said below, a deep level stays put while those edges move, so its depth changes by that edge's shift.", "The level (+2/−2) takes more than one electron at once (negative U), and there the charge +1 lies 0.15 eV higher, 0 lies 0.11 eV higher and −1 lies 0.22 eV higher by a hydrogen-like estimate. It isn't clear whether one of its orbitals shifts with a band edge from r²SCAN to HSE06, which leaves its level (+3/+2) unsettled.", "At a charge of −2, its 4 nearest O (at first 2.30 to 2.75 Å away) move about 0.05 Å outwards. At a charge of +2, its 4 nearest O (at first 2.30 to 2.75 Å away) move by up to 0.3 Å outwards and 0.1 Å inwards. At a charge of +3, with one unpaired electron and 66% of the atoms' spin on one Pb and four O, its 4 nearest O (at first 2.30 to 2.75 Å away) move by up to 0.3 Å outwards.", "These energies put the crystal 39 meV per atom above its competing phases of other formulas, so it is taken as level with them, which narrows the chemical potentials' range or fixes them.", "At a charge of +2 the defect can capture an electron from the conduction-band bottom, which frees 2.42 eV. Its luminescence isn't settled, since its level (+2/+1) turns on whether one of its orbitals moves with a band edge, which is in doubt, so these numbers are only for information. The atoms then move, by 2.6 amu^½ Å in mass-weighted distance, and give 0.61 eV to phonons, so the emission peaks at 1.82 eV. Of that relaxation, 0.12 eV is the correction for the cell's size, mostly for the ions' polarisation beyond it. The motion and its forces are only those within the cell. By the forces that set off that motion, the phonons' mean energy is 46 meV, and so the Huang–Rhys factor is 13. That makes the band 0.39 eV wide at half its height in the cold, and 0.47 eV at 300 K. The two states' parabolas cross 1.4 eV up, which is the classical barrier to capture without light. Any error in HSE06's gap passes into these energies. This capture is at the level (+2/+1), 0.39 eV above the valence-band top and 2.42 eV below the conduction-band bottom. That isn't among the levels above, since the state at a charge of +1 misses being stable by 0.15 eV where it comes nearest. In that state, with one unpaired electron and 65% of the atoms' spin on one Pb and four O, its 4 nearest O (at first 2.30 to 2.75 Å away) move by up to 0.2 Å outwards and 0.1 Å inwards.", "At a charge of 0 or above, the vacancy's holes can bond the anions around it in many ways. So further starting structures brought those anions together, or moved one towards the empty site. The most promising new structures, if any, were also relaxed in r²SCAN+rVV10, and count where it finds them clearly lower. A still lower one isn't ruled out. That near the valence-band top, and at so high a charge, (+2/−2) may not lie in the gap at all, given the error of the correction for the cell's size.", "The energy at a charge of +3 turns on whether one of its orbitals shifts with a band edge from r²SCAN to HSE06, so neither that nor its levels are settled. Whether a charge more positive than +2 is stable isn't known, since that turns on an energy that this method can't give.", "These numbers aren't settled, and are only for information. With the Fermi level at the valence-band top, the formation energy came out at 3.12 eV at a charge of +4, 2.32 eV at +3 and 2.77 eV at +1. Counted from the valence-band top, the runs put the level (+3/+2) at 0.06 eV.", "O₂ is taken as no richer than at 1000 K and 1 bar, and all else is at 0 K. With the Fermi level less than 1.15 eV below the conduction-band bottom its energy is below zero, so it would form until it had pushed the Fermi level back."]}, "run_times": {"this_property": ["Our DFT code, r²SCAN single point, 2 runs (13 atoms): 8 s (60 k-points) and 14 s (240 k-points) on 4 vCPUs (Intel Xeon 6975P-C).", "Our DFT code, r²SCAN single point with band energies, 3 runs (13 atoms): from 10 s (60 k-points, bands at 10 k-points) to 32 s (60 k-points, bands at 116 k-points) on 4 vCPUs, summing to 56 s.", "Our DFT code, HSE06 single point (13 atoms, 60 k-points): 39 s on 16 vCPUs (AMD EPYC).", "Our DFT code, r²SCAN DFPT Γ-point phonons, permittivity and Born charges with their ground state (13 atoms, 84 k-points, further k-points of its own for the field's response): 1.9 min on 4 vCPUs (Intel Xeon Platinum 8488C).", "pydefect, finite-size charge corrections, 45 runs: 2 to 5 s each on 4 vCPUs (AMD EPYC), summing to 2.0 min.", "Its runs, timed or not, include those on the perfect crystal, and any on an element, but not those behind its hull of competing phases."]}}